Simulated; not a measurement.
{"formula": "In2O3", "space_group": "P6_3/mmc", "property": "relaxed structure and formation energy", "method": {"name": "r²SCAN", "program": "dft", "known_error": "On oxides and halides in our tests, it missed measured formation enthalpies by 0.07 eV per atom and volumes by 1% on average. Its competing phases and elements may have used any of our builds. Put on one zero, their energies agreed within 0.13 meV per atom in nine of ten, but about one magnetic run in fifty ended in another state."}, "notes": ["A learned potential took the relaxation's first steps, and DFT finished it. No distortion of lower symmetry was looked for, except any that an order of spins or orbitals brings, so the crystal may be unstable against one.", "The hull is built from a list of measured and predicted phases of these elements, in the same method. Most of those were relaxed by a learned potential and then loosely by DFT, which in a few left the potential's cell as it was.", "A label such as In1 counts that element's sites, in the structure's order.", "The formation energy is relative to tetragonal In and O₂ molecules.", "The gap of an oxide of Zn, Cd, In or tetravalent Sn in r²SCAN is often half the real one."], "values": {"formation_energy_eV_per_atom": -1.756, "energy_above_hull_meV_per_atom": 95, "cohesive_energy_eV_per_atom": 4.42, "band_gap_eV": 1.25, "gap_is_direct": false, "least_direct_gap_eV": 1.66, "density_g_per_cm3": 6.87, "volume_Å3_per_atom": 13.42, "magnetic_order": "none", "dimensions_of_bonding": 3, "is_polar": false, "nearest_neighbours_Å": {"In–O": 2.03}, "neighbours": {"In1": "6 O at 2.25 Å [InO₆ octahedron, angles 77 to 103°]", "In2": "5 O (3 at 2.03 and 2 at 2.16 Å) [InO₅ trigonal bipyramid]", "O1": "3 In at 2.03 Å", "O2": "4 In (1 at 2.16 and 3 at 2.25 Å)"}, "shortest_distances_of_other_pairs_Å": {"In–In": 3.52}, "lowest_mixture_of_other_formulas": [{"formula": "InO2", "space_group": "Pnnm", "share_of_atoms": 0.6, "formation_energy_eV_per_atom": -1.188, "structure_is_from": "the Materials Project"}, {"formula": "InO", "space_group": "I4/mmm", "share_of_atoms": 0.4, "formation_energy_eV_per_atom": -1.547, "structure_is_from": "Alexandria"}], "energy_above_that_mixture_meV_per_atom": -424}, "measured": ["Measured on In2O3 (cubic bixbyite, Ia-3): band gap 2.7 eV (single crystal, photoemission).", "Measured on In2O3 (bixbyite, Ia-3): band gap 2.9 eV.", "Measured on In2O3 (cubic, Ia-3): cohesive energy 4.4626 eV per atom (0 K).", "Measured on In2O3 (cubic, Ia-3): cohesive energy 2152 kJ/mol (atomization energy at 0 K).", "Measured on In2O3 (cubic, Ia-3): density 7.12 g/cm³.", "Measured on In2O3 (phase not stated): density 7.179 g/cm³ (cubic).", "Measured on In2O3 (bixbyite, Ia-3): formation enthalpy -926 kJ/mol.", "Measured on In2O3 (Ia-3): formation enthalpy -930.9 kJ/mol, or -1.93 eV/atom (298 K).", "Measured on In2O3 (cubic, Ia-3): formation enthalpy -925.79 kJ/mol (298.15 K).", "Measured on In2O3 (cubic bixbyite, Ia-3): optical gap 3.75 eV.", "Measured on In2O3 (Ia-3): optical gap 3.75 eV (direct, undoped).", "Measured on In2O3 (Ia-3): optical gap 3.7 eV.", "Measured on In2O3 (R-3c): volume 12.61 Å³/atom (diffraction)."], "structure": {"cell": {"a": 3.517, "c": 12.527}, "sites": [["In", "2a", 0, 0, 0], ["In", "2c", "1/3", "2/3", 0.25], ["O", "2b", 0, 0, 0.25], ["O", "4f", "1/3", "2/3", 0.0777]], "relaxed_in": "r²SCAN", "before_relaxation": {"source": "a calculated one from the Alexandria database", "space_group": "P6_3/mmc", "cell": {"a": 3.565, "c": 12.683}, "sites": [["In", "2a", 0, 0, 0], ["In", "2c", "1/3", "2/3", 0.25], ["O", "2b", 0, 0, 0.25], ["O", "4f", "1/3", "2/3", 0.0777]]}}, "notes_on_the_results": {"notes": ["Through its 6 O, In1 shares edges with 6 In, and corners with 6 In (In–O–In 116°). Through its 5 O, In2 shares corners with 12 In (In–O–In 116 to 120°).", "The crystal lies 95 meV per atom above another structure of this formula, a measured one (COD 2310009) in space group Ia-3. That structure has a formation energy of −1.851 eV per atom and 13.1 Å³ per atom, and is listed with 40 atoms in its primitive cell. On its own mesh of k-points, that structure's gap is 1.7 eV in r²SCAN.", "No moments survive from a start with parallel spins.", "The band gap is indirect, from a point near k = (0.3, 0.29, 0) to Γ. The least direct gap lies at Γ. Here k is in the reciprocal axes of the conventional cell."]}, "run_times": {"relaxation_and_ground_state": ["The learned potential PET-MAD, first guess at the structure, which DFT may not use (10 atoms): 10 s on 4 vCPUs (AMD EPYC).", "r²SCAN single point, 2 runs (10 atoms): 7 s (98 k-points, spin-polarised) and 8 s (363 k-points) on 4 vCPUs (AMD EPYC).", "r²SCAN relaxation (10 atoms, 98 k-points, 5 steps): 9 s on 4 vCPUs (AMD EPYC).", "r²SCAN single point with band energies, 3 runs (10 atoms, 98 k-points): from 4 s (bands at 17 k-points) to 10 s (bands at 58 k-points) on 4 vCPUs (AMD EPYC), summing to 19 s.", "Together these used 3.5 vCPU-minutes."]}}